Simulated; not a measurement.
{"formula": "BaCa5", "space_group": "P4/mmm", "property": "Bader charges", "method": {"name": "r²SCAN, with Bader's analysis of the density", "program": "our DFT code", "known_error": "In our tests on over 100 crystals, our DFT code's and VASP's mean charges of an element differed by 0.01 e in the median, and by about 0.3 e at most, in perchlorates, where our DFT code's match a calculation with all the electrons."}, "notes": ["Sites are numbered by element in the order of the structure's list, and are given only where an element's atoms differ by 0.05 e or more.", "A Bader charge is not an oxidation state: in a salt it's usually smaller, and in an alloy it also counts how the atoms share the space.", "Our own script averages the atoms' charges, and gives any maximum of the density on a bond between two like atoms of a non-metal or metalloid to those atoms.", "Electrons between the atoms, as in an electride, count as an atom's unless the density has a maximum there."], "values": {"mean_charges_e": {"Ba": 0.53, "Ca": -0.11}, "charges_of_unlike_sites_e": {"Ca1": -0.17, "Ca2": -0.21, "Ca3": 0.03}, "mean_basin_volumes_Å3": {"Ba": 45.3, "Ca": 46.9}}, "structure": {"cell": {"a": 4.017, "c": 17.331}, "sites": [["Ba", "1a", 0, 0, 0], ["Ca", "1d", 0.5, 0.5, 0.5], ["Ca", "2g", 0, 0, 0.3447], ["Ca", "2h", 0.5, 0.5, 0.1868]], "relaxed_in": "r²SCAN", "starting_structure": "a calculated one from the Alexandria database"}, "ground_state": {"method": "r²SCAN", "program": "our DFT code", "energy_above_hull_meV_per_atom": 22, "magnetic_order": "none"}, "notes_on_the_results": {"notes": ["The remaining notes are on the crystal's structure and ground state.", "The crystal lies 22 meV per atom above another structure of this formula, one from Alexandria in space group P-62m."]}, "run_times": {"this_property": ["Our DFT code, r²SCAN single point with Bader charges (6 atoms, 288 k-points): 16 s on 4 vCPUs (AMD EPYC)."]}}